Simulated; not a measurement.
{"formula": "SrMn2P2", "space_group": "I4/mmm", "property": "dielectric response", "method": {"name": "r²SCAN finite displacements for the vibrations and the Born charges, by forces and Berry phases, and HSE06 perturbation theory for the electronic permittivity, at 0 K, in its magnetic order", "program": "dft", "known_error": "In our tests of this method on magnetic insulators in which HSE06 gave a value, most of them with a U, the electronic permittivity was typically 5% from the measured one (12 crystals, whose mean errors reached 10%), and the static one typically 7% (15, many measured at room temperature, whose mean errors reached 21%)."}, "notes": ["The indices and the reflectance, at normal incidence, hold well below the gap and above the vibrations, and the polarisability is by Clausius and Mossotti's relation. A single permittivity is a mean over directions, and the single index and the reflectance follow from the mean electronic permittivity. The principal indices are listed lowest first, and the birefringence is their spread.", "Tensors have x along a and y in the plane of a and b, and a Born tensor is that of the atom at its site's listed position, with a row for each direction of the field.", "The listed frequencies are harmonic, at Γ and transverse, with each degenerate set given once. Stability away from Γ wasn't calculated.", "The remaining notes are on the crystal's structure and ground state.", "r²SCAN can choose the wrong magnetic order, or give one to a crystal that really has none."], "caution": "Some of these results are doubtful; see the notes after them.", "structure": {"cell": {"a": 3.967, "c": 12.556}, "sites": [["Sr", "2a", 0, 0, 0], ["Mn", "4d", 0, 0.5, 0.25], ["P", "4e", 0, 0, 0.3605]], "relaxed_in": "r²SCAN", "starting_structure": "a calculated one from the Open Quantum Materials Database"}, "values": {"static_permittivity": 20.9, "electronic_permittivity": 10.0, "ionic_permittivity": 10.8, "refractive_index": 3.16, "principal_refractive_indices": [3.082, 3.204, 3.204], "birefringence": 0.122, "reflectance_below_the_gap": 0.27, "electronic_polarisability_Å3_per_formula_unit": 17.7, "static_permittivity_tensor": [[22.3, 0, 0], [0, 22.3, 0], [0, 0, 18.1]], "electronic_permittivity_tensor": [[10.3, 0, 0], [0, 10.3, 0], [0, 0, 9.5]], "born_charges_e": [{"site": "Sr", "mean": 3.1, "tensor": [[2.88, 0, 0], [0, 2.88, 0], [0, 0, 3.54]]}, {"site": "Mn", "mean": 0.92, "tensor": [[1.34, 0, 0], [0, 1.34, 0], [0, 0, 0.07]]}, {"site": "P", "mean": -2.47, "tensor": [[-2.78, 0, 0], [0, -2.78, 0], [0, 0, -1.84]]}], "infrared_active_frequencies_cm-1": [82, 120, 293, 315], "permittivity_that_each_adds": [5.91, 2.62, 2.09, 0.23], "other_optical_frequencies_cm-1": [166, 170, 290, 293], "highest_polar_longitudinal_frequency_cm-1": 337}, "ground_state": {"method": "r²SCAN", "program": "dft", "energy_above_hull_meV_per_atom": 0, "magnetic_order": "antiferromagnetic"}, "notes_on_the_results": {"notes": ["Those differ slightly, which adds to the error of any difference between the runs, and can by itself fail a check.", "Perturbation theory here doesn't take r²SCAN with spin, so the electronic permittivity is HSE06's, on the same structure. The field's first k-mesh was too coarse, so HSE06's response is from a finer one.", "Of the 10.8 that the ions add to the mean permittivity, 5.91 comes from the vibration at 82 cm⁻¹ (kinetic energy 66% Sr and 24% Mn), 2.62 from that at 120 cm⁻¹ (66% Sr, 20% Mn and 14% P) and 2.09 from that at 293 cm⁻¹ (66% P and 33% Mn). The polar vibrations' mean frequency, weighted by what each adds and taken over inverse squares, is 100 cm⁻¹.", "The lowest optical vibration's kinetic energy is 66% Sr and 24% Mn, and the highest one's 62% P and 38% Mn.", "Where the gap without exact exchange is narrow or closed, as it is here, HSE06's electronic permittivity can be far off.", "Whether it has a gap depends on its magnetic state, since it is a metal in at least one other that was tried.", "The structure's symmetry forbids piezoelectricity.", "For comparison, the crystal was relaxed again and calculated wholly in PBEsol, with a U of 3.9 eV on Mn. Its volume there is 3.7% larger. Its gap on the k-mesh is then 0.64 eV. That gives a mean electronic permittivity of 11.53 and a static one of 26.3, with the lowest vibration at 70 cm⁻¹. That relaxation, and any run in PBEsol with phonons or Berry phases, count in this record's times, but not in its values.", "The remaining notes are on the crystal's structure and ground state.", "Without a U, the gap in r²SCAN of a compound with moments on an open d shell can be several times too narrow."]}, "run_times": {"this_property": ["r²SCAN finite-difference Γ-point phonons with their ground state (5 atoms, 400 k-points, spin-polarised): 52 s on 16 vCPUs (AMD EPYC).", "r²SCAN single point with Berry-phase polarisation, 5 runs (5 atoms, 10×10×10 k-mesh, spin-polarised): 19 to 39 s each on 4 vCPUs (AMD EPYC), summing to 2.6 min.", "r²SCAN single point with Berry-phase polarisation, 3 runs (5 atoms, 10×10×10 k-mesh, spin-polarised): 17 to 31 s each on 16 vCPUs (AMD EPYC), summing to 66 s.", "HSE06 single point (5 atoms, 100 k-points, spin-polarised): 21 s on 16 vCPUs (AMD EPYC).", "HSE06 DFPT permittivity and Born charges with their ground state (5 atoms, 100 k-points, spin-polarised): 8.8 min on 16 vCPUs (Intel Xeon).", "PBEsol+U single point, 3 runs (5 atoms, spin-polarised): from 10 s (100 k-points) to 12 s (400 k-points) on 4 vCPUs (AMD EPYC), summing to 34 s.", "PBEsol+U single point (5 atoms, 400 k-points, spin-polarised): 8 s on 4 vCPUs (AMD EPYC).", "PBEsol+U single point with band energies, 3 runs (5 atoms, 400 k-points, spin-polarised): from 9 s (bands at 6 k-points) to 15 s (bands at 128 k-points) on 4 vCPUs (AMD EPYC), summing to 34 s.", "HSE06 DFPT permittivity and Born charges with their ground state (5 atoms, 432 k-points, further k-points of its own for the field's response, spin-polarised): 4.3 min on 32 vCPUs (AMD EPYC).", "PBEsol+U relaxation (5 atoms, 200 k-points, spin-polarised, 5 steps): 18 s on 4 vCPUs (AMD EPYC).", "PBEsol+U single point with band energies, 2 runs (5 atoms, 400 k-points, spin-polarised): 8 s (bands at 28 k-points) and 19 s (bands at 128 k-points) on 4 vCPUs (AMD EPYC).", "PBEsol+U DFPT Γ-point phonons, permittivity and Born charges with their ground state (5 atoms, 243 k-points, 1,125-point k-mesh for the density and further k-points of its own for the field's response, spin-polarised): 60 s on 16 vCPUs (Intel Xeon).", "Together these used 5.8 vCPU-hours."]}}